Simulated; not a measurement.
{"stack_from_the_bottom_up": "Mo(110) | RhAl(110)", "subject": "The electrical resistance and the adhesion of a clean, sharp join of two conductors, as at the floor of a via in a chip's wiring.", "series": ["Sharp joins with Mo(110) (what changes is the other conductor, and with it the match of the lattices)", "Sharp joins with RhAl(110) (what changes is the other conductor, and with it the match of the lattices)"], "method": {"structure": "Plane-wave PAW r²SCAN in our DFT code, at 0 K, with a smooth cutoff centred on 450 eV and no spin–orbit coupling. The slab has 40 atoms and 27 Å², with vacuum beyond it and a dipole correction. Its crystals share one plane lattice, at which each bulk was relaxed along the normal. Each lead's outer planes keep that bulk's spacing, and the upper ones move as one block. The rest was relaxed with 30 k-points in the plane and 0.2 eV of Gaussian smearing, without spin.", "search": "The learned potentials PET-MAD-XS and PET-MAD proposed forms, in 360 relaxations and short anneals. Those varied each crystal's translation and twin, and the number of each lead's atoms at its face (by whole formula units), which come from or go to its bulk. 2 of 2 independent searches ended within 0.01 J/m² of PET-MAD's lowest. r²SCAN relaxed 1 form, and the lowest that kept both leads' crystals whole is given. The faces, their terminations and orientation, and the repeat were chosen, and not searched. The interfaces were kept sharp, so mixing and reaction weren't tried.", "resistance": "Landauer transmission at zero bias between two semi-infinite perfect crystals, from plane-wave PAW DFT in our DFT code, in r²SCAN, PBEsol and LAK (the meta-GGA of Lebeda, Aschebrock and Kümmel), all on one structure. The junction's potential comes from a slab of 80 atoms, with about 15 Å or more of each crystal, k-points that span 38 Å or more, a Gaussian smearing of 0.1 eV and no search for lower electronic states. Each crystal's potential comes from a bulk run of its own. The plane waves fade out smoothly around 450 eV in r²SCAN, 360 eV in PBEsol and 570 eV in LAK. The conductance per area, G, is averaged over the electrons' energies at 300 K, with the atoms at rest, and is summed over 164 inequivalent k-points in r²SCAN, on a fixed mesh of 18×18. With G₁ and G₂ the perfect crystals' ballistic conductances, the specific resistance is 1/G − (1/G₁ + 1/G₂)/2, a formula that takes the arriving electrons' directions to be randomised. 1 fΩ m² is 10⁻¹⁵ Ω m².", "adhesion": "The work of adhesion parts two materials. A bare lead is left with a perfect, pure face, for which any atoms come from or go to its bulk. Each half keeps the stack's plane lattice, and was shaken and relaxed by r²SCAN, with no search for reconstructions. The energies are single points with 64 k-points and 0.15 eV of smearing, extrapolated to none, each with a search for lower electronic states, which tries other magnetic orders in r²SCAN only. PBEsol and RPBE use r²SCAN's structures, scaled evenly to their own mean volume of the two leads."}, "checks_and_errors": {"resistance": "This method missed its lab check. On sharp joins of 27 pairs of elemental metals, the main method differed from the resistances measured in cold, mostly sputtered multilayers by a factor of 1.8 on average, with 16 too high, and several off by over threefold. A magnet counted by a quarter of the sum of its two spins' resistances. Without the 4 pairs that mix most in those samples the mean factor was 1.6. Where two pairs' measurements differ by over 75%, it ordered them rightly 83% of the time. Through a layer of h-BN it was many orders of magnitude under the one measurement, whose transferred sheet may not have been in clean contact. We found no usable measurement for a conducting liner, a residue or a compound's join. As a second code, SIESTA with TBtrans repeated 88 of our smaller junctions in PBEsol, on the same structures and by the same formula. Of those, 53 had a liner or residue, and 81 were drawn at random. It gave no result on 2 more. It hadn't finished 2 more. Our DFT code's whole resistance differed from SIESTA's by a median 1.9%, and by at most 17%.", "adhesion": "Works of adhesion missed our lab check, on 12 similar pairs, nearly all with Cu. Clean cells at 0 K differed from the measurements, most of which were made hot, by 99% of their size on average (10 too high).", "our_tests_of_these_stacks": "In 12 stacks, longer leads with refined k-points moved the resistance by under 4%, but by 9% through graphene. In eight, denser k-points moved the work by under 1%. Relaxing 4 Å more of each lead moved the work by up to 3%, and the resistance by up to 4% in six joins and by 5, 9 and 21% through three crystalline films. In 12 joins drawn at random, a search of twice the effort from another seed found a form over 0.01 J/m² lower once, by 0.02 J/m². Another orientation can change both values far more. ", "limits": "A real join is often rough, mixed or contaminated. A small repeat has no widely spaced misfit dislocations, and fixes the crystals' orientation and strain."}, "layers_in_r²SCAN": {"lower Mo": {"crystal": "bcc", "surface_cells": 4, "principal_strains_in_the_plane_percent": [-2.7, -2.7], "strain_along_the_normal_percent": 2.5}, "upper RhAl": {"crystal": "CsCl type", "surface_cells": 2, "principal_strains_in_the_plane_percent": [2.9, 2.9], "strain_along_the_normal_percent": -2.2, "least_angle_between_its_closest_rows_and_those_of_the_crystal_below_deg": 0}, "atoms_added_to_the_lower_and_the_upper_lead's_perfect_face": [0, 0]}, "resistance": {"by_method": {"r²SCAN": {"specific_resistance_fOhm_m2": 3.97, "conductance_per_fOhm_m2": 0.1783, "perfect_crystal's_ballistic_conductance_per_fOhm_m2": {"lower Mo": 1.24, "upper RhAl": 0.405}, "percent_of_channels_reflected": {"lower Mo": 85.7, "upper RhAl": 55.9}, "percent_that_must_reflect_for_want_of_a_channel_at_the_same_wavevector_of_this_cell": {"lower Mo": 70.0, "upper RhAl": 7.0}, "change_in_the_resistance_on_every_other_k_point_percent": -5.1}, "PBEsol": {"specific_resistance_fOhm_m2": 3.74, "conductance_per_fOhm_m2": 0.1865, "perfect_crystal's_ballistic_conductance_per_fOhm_m2": {"lower Mo": 1.27, "upper RhAl": 0.407}, "percent_of_channels_reflected": {"lower Mo": 85.3, "upper RhAl": 54.2}, "percent_that_must_reflect_for_want_of_a_channel_at_the_same_wavevector_of_this_cell": {"lower Mo": 70.0, "upper RhAl": 6.0}, "program's_estimate_of_the_k_sum's_error_in_the_conductance_percent": 0.7}, "LAK": {"specific_resistance_fOhm_m2": 4.41, "conductance_per_fOhm_m2": 0.163, "perfect_crystal's_ballistic_conductance_per_fOhm_m2": {"lower Mo": 1.2, "upper RhAl": 0.383}, "percent_of_channels_reflected": {"lower Mo": 86.4, "upper RhAl": 57.4}, "percent_that_must_reflect_for_want_of_a_channel_at_the_same_wavevector_of_this_cell": {"lower Mo": 71.0, "upper RhAl": 8.0}, "change_in_the_resistance_on_every_other_k_point_percent": -3.4}}, "range_across_methods_as_percent_of_their_mean": 16.7, "what_it_adds_to_a_via_of_10_by_10_nm_in_r²SCAN_ohm": 39.7, "specific_resistance_if_the_join_scattered_every_electron_at_random_from_r²SCAN's_leads_fOhm_m2": 1.64}, "adhesion": {"lower Mo | upper RhAl": {"work_of_adhesion_J_m2": {"r²SCAN": 4.52, "PBEsol": 4.68, "RPBE": 3.81}, "work_functions_of_the_parted_faces_in_r²SCAN_eV": {"lower half": 4.74, "upper half": 4.85}}}, "with_copper_for_comparison": {"Cu(111) | Mo(110)": {"specific_resistance_fOhm_m2": {"r²SCAN": 1.46, "PBEsol": 1.39, "LAK": 1.53}, "work_of_adhesion_J_m2": {"r²SCAN": 3.58, "PBEsol": 3.82, "RPBE": 2.85}}}, "bonds_and_charges_in_r²SCAN": {"lower Mo | upper RhAl": {"spacing_of_the_two_first_layers_A": 2.26, "their_ranges_of_heights_A": [0.0, 0.0], "pairs_of_the_two_materials": {"Mo-Al": {"shortest_A": 2.73, "within_3.19_A": {"per_nm2": 30.1, "mean_A": 2.93}}, "Mo-Rh": {"shortest_A": 2.73, "within_3.44_A": {"per_nm2": 30.1, "mean_A": 2.93}}}, "atoms_at_the_interface": {"lower Mo": {"Mo": {"atoms": 4, "mean_bader_charge_e": -0.02}}, "upper RhAl": {"Rh": {"atoms": 2, "mean_bader_charge_e": -1.85}, "Al": {"atoms": 2, "mean_bader_charge_e": 1.82}}}}, "the leads' deeper relaxed planes": {"lower Mo": {"Mo": {"atoms": 8, "mean_bader_charge_e": 0.02}}, "upper RhAl": {"Rh": {"atoms": 4, "mean_bader_charge_e": -2.06}, "Al": {"atoms": 4, "mean_bader_charge_e": 2.07}}}, "net_bader_charge_e_per_nm2": {"lower Mo": 0.1, "upper RhAl": -0.1}}, "structure": {"about": "The relaxed slab. Its first 8 atoms and its next 8 are perfect crystal, which the lower and the upper lead continue.", "cell_A": [[5.3082, 0.0, 0.0], [-1.7694, 5.0046, 0.0], [0.0, 0.0, 33.0]], "atoms_A": [["Mo", 0.0, 0.0, 8.783], ["Mo", -0.885, 2.502, 8.783], ["Mo", 2.654, 0.0, 8.783], ["Mo", 1.769, 2.502, 8.783], ["Mo", 0.885, 1.251, 6.5], ["Mo", 0.0, 3.753, 6.5], ["Mo", 3.539, 1.251, 6.5], ["Mo", 2.654, 3.753, 6.5], ["Rh", 2.654, 3.753, 24.054], ["Rh", 0.885, 1.251, 24.054], ["Al", 3.539, 1.251, 24.054], ["Al", 0.0, 3.753, 24.054], ["Rh", -0.885, 2.502, 26.114], ["Rh", 2.654, 0.0, 26.114], ["Al", 0.0, 0.0, 26.114], ["Al", 1.77, 2.502, 26.114], ["Mo", 0.885, 1.251, 15.609], ["Mo", 0.0, 3.753, 15.61], ["Mo", 3.539, 1.251, 15.61], ["Mo", 2.654, 3.753, 15.609], ["Mo", 1.769, 2.502, 13.362], ["Mo", 2.654, 0.0, 13.316], ["Mo", -0.885, 2.502, 13.316], ["Mo", 0.0, 0.0, 13.363], ["Mo", 2.654, 3.753, 11.049], ["Mo", 3.539, 1.251, 11.078], ["Mo", 0.0, 3.753, 11.078], ["Mo", 0.885, 1.251, 11.049], ["Rh", -0.884, 2.502, 17.865], ["Rh", 2.654, 0.0, 17.865], ["Al", 0.0, 0.0, 17.867], ["Al", 1.77, 2.502, 17.867], ["Rh", 0.885, 1.251, 19.949], ["Rh", 2.654, 3.753, 19.949], ["Al", 0.0, 3.753, 19.93], ["Al", 3.539, 1.251, 19.93], ["Rh", 2.654, 0.0, 21.996], ["Rh", -0.885, 2.502, 21.996], ["Al", 1.77, 2.502, 22.005], ["Al", 0.0, 0.0, 22.005]]}, "run_times": ["r²SCAN relaxation of a bulk crystal, in our DFT code (1 atoms): 4 s on 8 vCPUs (AMD EPYC).", "r²SCAN relaxation of a bulk crystal, in our DFT code (2 atoms): 11 s on 16 vCPUs (Intel Xeon).", "r²SCAN relaxation of the bulk crystals on their common plane lattice, in our DFT code (2 atoms): 32 s on 16 vCPUs (AMD EPYC).", "search for the stack's forms with the learned potentials PET-MAD-XS and PET-MAD, 2 runs (40 atoms): 143 to 178 s each on 16 vCPUs (AMD EPYC, Intel Xeon).", "r²SCAN relaxation of the stack, in our DFT code (40 atoms): 146 s on 16 vCPUs (AMD EPYC).", "r²SCAN single point, in our DFT code (40 atoms): 22 s on one H200.", "r²SCAN relaxation of one of the parted halves, in our DFT code, 2 runs (20 atoms): 29 to 35 s each on 16 vCPUs (AMD EPYC).", "r²SCAN single point, in our DFT code, 2 runs (20 atoms): 142 to 205 s each on 16 vCPUs (AMD EPYC).", "PBEsol relaxation of a bulk crystal, in our DFT code (1 atoms): 6 s on 8 vCPUs (AMD EPYC).", "PBEsol relaxation of a bulk crystal, in our DFT code (2 atoms): 8 s on 16 vCPUs (AMD EPYC).", "PBEsol single point, in our DFT code, 2 runs (20 atoms): 73 to 127 s each on 16 vCPUs (AMD EPYC).", "RPBE relaxation of a bulk crystal, in our DFT code (1 atoms): 6 s on 8 vCPUs (AMD EPYC).", "RPBE relaxation of a bulk crystal, in our DFT code (2 atoms): 9 s on 16 vCPUs (AMD EPYC).", "RPBE single point, in our DFT code, 2 runs (20 atoms): 86 to 119 s each on 16 vCPUs (AMD EPYC).", "PBEsol single point, in our DFT code (40 atoms): 13 s on one H200.", "RPBE single point, in our DFT code (40 atoms): 14 s on one H200.", "r²SCAN transmission in our DFT code (80 atoms): 37 s on one H200.", "PBEsol transmission in our DFT code, 2 runs (80 atoms): 43 to 121 s each on one H200.", "LAK transmission in our DFT code (80 atoms): 47 s on one H200."]}